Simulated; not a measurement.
{"formula": "Y4ZnBi", "space_group": "F-43m", "property": "orbital make-up of the electronic states", "method": {"name": "r²SCAN, with Löwdin's projections of the states", "program": "our DFT code", "known_error": "In our tests on 61 crystals, our DFT code and VASP agreed within 0.05 eV on a centre and 1 point on a share nine times in ten, but another choice of orbitals often changes a share by 10 to 60% of itself, and typically moves a centre by 0.1 eV, or by 0.3 for an early metal's d and 0.7 for a metal's p."}, "notes": ["Our DFT code projects the states on free atoms' orbitals, made orthogonal by Löwdin's method, and our own script averages over energy, so counts and shares are approximate.", "A shell's centre is the mean energy of the middle 80% of its filled states, over all its element's atoms, and its marks are the means around their 10% and 90% points. Its count includes its share of the bonds, so a formally empty shell has one too.", "In our tests against measurement (in arXiv:1505.05245 and arXiv:2007.11150), r²SCAN put the d states of Zn and Cd 1.6 to 3.2 eV too high.", "Energies are from the Fermi level, and states are counted down to −17 eV. A shell may have gaps between its marks, so its centre is a mean and needn't be a level. Weight in a distant band can pull a mark far out, and the centre too.", "Densities of states are of both spins, and are converged to about 5%, except beside narrow peaks and in dips. Those at the Fermi level are averaged over about 0.1 eV, so beside a steep edge they take in its tail.", "The rest of the states lies in shells that aren't named, such as most elements' outer s, or in no orbital, as between the atoms. Most metals' empty p shells aren't projected on, so their neighbours' counts and shares take in part of that weight.", "The d shell of Y is wide enough to take in part of the neighbours' states, so its weight in the filled states and at the Fermi level can be too high.", "These states are calculated without spin–orbit coupling, which would split Bi 6p."], "caution": "The crystal's structure or ground state is in some doubt; see the notes after the results.", "values": {"filled_shells": {"Y 4d": {"electrons_per_atom": 2.1, "centre_eV": -1.4, "lower_mark_eV": -4.3, "upper_mark_eV": -0.3}, "Zn 3d": {"electrons_per_atom": 9.9, "centre_eV": -7.09, "lower_mark_eV": -7.2, "upper_mark_eV": -7.0}, "Bi 6s": {"electrons_per_atom": 1.6, "centre_eV": -11.36, "lower_mark_eV": -12.0, "upper_mark_eV": -9.5}, "Bi 6p": {"electrons_per_atom": 3.8, "centre_eV": -2.96, "lower_mark_eV": -4.2, "upper_mark_eV": -1.2}}, "states_at_the_fermi_level_per_eV_per_atom": 0.48, "mean_states_per_eV_per_atom_in_ranges_from_the_fermi_level": {"−1.5 to 0 eV": 0.83, "−0.3 to 0 eV": 0.49, "0 to 0.3 eV": 0.65, "0 to 1.5 eV": 1.04}, "shares_at_the_fermi_level_percent": {"Y 4d": 83, "Bi 6p": 2, "the rest": 15}, "states_at_the_fermi_level_per_eV_per_atom_of_its_element": {"Y 4d": 0.6, "Zn 3d": 0.013, "Bi 6s": 0.004, "Bi 6p": 0.047}}, "structure": {"cell": {"a": 14.029}, "sites": [["Y", "16e", 0.1132, 0.1132, 0.1132], ["Y", "24f", 0.3113, 0, 0], ["Y", "24g", 0.5636, 0.25, 0.25], ["Zn", "16e", 0.899, 0.899, 0.899], ["Bi", "16e", 0.346, 0.346, 0.346]], "relaxed_in": "r²SCAN", "starting_structure": "a calculated one from the Alexandria database"}, "ground_state": {"method": "r²SCAN", "program": "our DFT code", "energy_above_hull_meV_per_atom": 79, "magnetic_order": "ferromagnetic"}, "notes_on_the_results": {"notes": ["Within 1.5 eV of the Fermi level the density of states, per eV and atom and averaged over about 0.1 eV, is highest (1.51) at +1.35 eV. Within 1.5 eV of the Fermi level it is lowest (0.44) at −0.10 eV.", "The remaining notes are on the crystal's structure and ground state.", "DFT often gives a metal weak moments that the real one lacks, so this one's may not be real."]}, "run_times": {"this_property": ["Our DFT code, r²SCAN single point with density of states (24 atoms, 5×5×5 k-mesh, 8×8×8 k-mesh for the density of states, spin-polarised): 4.8 min on 16 vCPUs (Intel Xeon)."]}}